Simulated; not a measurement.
{"formula": "Mn3Sn2Ge", "space_group": "P6/mmm", "property": "relaxed structure and formation energy", "method": {"name": "r²SCAN", "program": "dft", "known_error": "On magnetic metals in our tests, it missed measured formation enthalpies by 0.08 eV per atom and volumes by 2% on average. Its competing phases and elements may have used one too. Put on one zero, their energies agreed within 0.13 meV per atom in nine of ten, but about one magnetic run in fifty ended in another state."}, "notes": ["A learned potential took the relaxation's first steps, and DFT finished it. No distortion of lower symmetry was looked for, except any that an order of spins or orbitals brings, so the crystal may be unstable against one.", "The values with spin–orbit coupling rest on a further run, with no atom moved and the spins started along c. All the others leave it out.", "The hull is built from a list of measured and predicted phases of these elements, in the same method. Most of those were relaxed by a learned potential and then loosely by DFT, which in a few left the potential's cell as it was.", "In our tests the cohesive energies of 22 transition metals missed by 0.4 eV per atom on average, and a compound carries its elements' errors in proportion.", "The states at the Fermi level are averaged over about 0.1 eV.", "Our list of phases has no other structure of this formula, so none was compared.", "r²SCAN puts grey tin, the reference for Sn, about 0.1 eV per atom too far below white tin, the metal (against the real difference in Mehl et al., arXiv:2010.07168). So a metal's formation energy can be about 0.1 eV too high for each Sn atom, as our fit to measured intermetallics also finds, with a wide scatter. That changes its energy above the hull only where elemental Sn is a competing phase.", "r²SCAN can give a metal moments that are too large, or that the real one lacks, and can choose the wrong order."], "structure": {"cell": {"a": 5.199, "c": 4.619}, "sites": [["Mn", "3f", 0.5, 0, 0], ["Sn", "2d", "1/3", "2/3", 0.5], ["Ge", "1a", 0, 0, 0]], "relaxed_in": "r²SCAN", "before_relaxation": {"source": "a calculated one from the Open Quantum Materials Database", "space_group": "P6/mmm", "cell": {"a": 5.211, "c": 4.546}, "sites": [["Mn", "3f", 0.5, 0, 0], ["Sn", "2d", "1/3", "2/3", 0.5], ["Ge", "1a", 0, 0, 0]]}}, "values": {"formation_energy_eV_per_atom": -0.017, "energy_above_hull_meV_per_atom": 91, "cohesive_energy_eV_per_atom": 3.37, "band_gap_eV": 0.0, "states_at_fermi_level_per_eV_per_atom": 0.38, "unenhanced_sommerfeld_coefficient_mJ_per_K2_per_mol_of_atoms": 0.89, "density_g_per_cm3": 7.29, "volume_Å3_per_atom": 18.02, "magnetic_order": "ferromagnetic", "kind_of_order_is_decided_in_this_method": true, "net_moment_μB_per_formula_unit": 7.52, "formation_energy_with_spin_orbit_eV_per_atom": -0.017, "band_gap_with_spin_orbit_eV": 0.0, "states_at_fermi_level_with_spin_orbit_per_eV_per_atom": 0.38, "dimensions_of_bonding": 3, "is_polar": false, "nearest_neighbours_Å": {"Mn–Ge": 2.6, "Mn–Mn": 2.6, "Mn–Sn": 2.75}, "neighbours": {"Mn": "4 Mn at 2.60 Å, 2 Ge at 2.60 Å and 4 Sn at 2.75 Å", "Sn": "6 Mn at 2.75 Å and 3 Sn at 3.00 Å", "Ge": "6 Mn at 2.60 Å"}, "shortest_distances_of_other_pairs_Å": {"Sn–Ge": 3.79}, "lowest_mixture_of_other_formulas": [{"formula": "Mn5Ge3", "space_group": "P6_3/mcm", "share_of_atoms": 0.444, "formation_energy_eV_per_atom": -0.193, "structure_is_from": "the Materials Project"}, {"formula": "Mn3Sn2", "space_group": "Pnma", "share_of_atoms": 0.37, "formation_energy_eV_per_atom": -0.062, "structure_is_from": "the Materials Project"}, {"formula": "Sn", "share_of_atoms": 0.185}], "energy_above_that_mixture_meV_per_atom": 91}, "notes_on_the_results": {"notes": ["The formation energy is relative to antiferromagnetic δ-Mn (lower in r²SCAN than its usual form), grey Sn and diamond Ge."]}, "run_times": {"relaxation_and_ground_state": ["The learned potential PET-OMat, first guess at the structure, which DFT may not use (6 atoms): 11 s on 4 vCPUs (AMD EPYC).", "r²SCAN single point, 9 runs: from 8 s (6 atoms, 5×5×5 k-mesh, spin-polarised) to 96 s (12 atoms, 550 k-points, spin-polarised) on 4 vCPUs (Intel Xeon), summing to 3.7 min.", "r²SCAN single point, 6 runs (spin-polarised, light settings): from 5 s (12 atoms, 320 k-points) to 28 s (12 atoms, 288 k-points) on 16 vCPUs (AMD EPYC), summing to 73 s.", "r²SCAN relaxation (6 atoms, 392 k-points, spin-polarised, 6 steps): 18 s on 4 vCPUs (Intel Xeon 6975P-C).", "r²SCAN relaxation, 2 runs (12 atoms, 180 k-points, spin-polarised, 6 steps): 4 s each on one H100 GPU.", "r²SCAN single point with band energies (6 atoms, 1,100 k-points, bands at 188 k-points, spin-polarised): 18 s on 4 vCPUs (AMD EPYC 9R45).", "r²SCAN single point with density of states (6 atoms, 252 k-points, 2,016-point k-mesh for the density of states, spin-polarised): 9 s on 4 vCPUs (Intel Xeon 6975P-C).", "r²SCAN+SOC single point with density of states (6 atoms, 252 k-points, 2,016-point k-mesh for the density of states): 9.3 min on 4 vCPUs (Intel Xeon).", "Together these used 75 vCPU-minutes and 8 s of an H100."]}}